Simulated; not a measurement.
{"formula": "Sr2MgBiSb", "space_group": "Cmc2_1", "property": "orbital make-up of the electronic states", "method": {"name": "r²SCAN+rVV10, with Löwdin's projections of the states", "program": "our DFT code", "known_error": "In our tests on 61 crystals, our DFT code and VASP agreed within 0.05 eV on a centre and 1 point on a share nine times in ten, but another choice of orbitals often changes a share by 10 to 60% of itself, and typically moves a centre by 0.1 eV, or by 0.3 for an early metal's d and 0.7 for a metal's p."}, "notes": ["Our DFT code projects the states on free atoms' orbitals, made orthogonal by Löwdin's method, and our own script averages over energy, so counts and shares are approximate.", "A shell's centre is the mean energy of the middle 80% of its filled states, over all its element's atoms, and its marks are the means around their 10% and 90% points. Its count includes its share of the bonds, so a formally empty shell has one too.", "Energies are from the valence-band top, and states are counted down to −17 eV. A shell may have gaps between its marks, so its centre is a mean and needn't be a level. Weight in a distant band can pull a mark far out, and the centre too.", "The shares of the highest filled and the lowest empty state are means over any states that are degenerate with them. Those within 0.3 eV can differ, since a flatter band nearby can outweigh that state.", "The rest of the states lies in shells that aren't named, such as most elements' outer s, or in no orbital, as between the atoms. Most metals' empty p shells aren't projected on, so their neighbours' counts and shares take in part of that weight.", "The empty d shell of Sr is projected on for the shares, and not for the counts.", "The d shell of Sr is wide enough to take in part of the neighbours' states, so its weight in the filled states can be too high.", "These states are calculated without spin–orbit coupling, which would split Bi 6p and Sb 5p.", "The remaining notes are on the crystal's structure and ground state.", "Without spin–orbit coupling, the gap in r²SCAN+rVV10 of a compound of Pb, Bi or Po can be far wider than the real one, as it is in PbTe and Bi₂Te₃.", "With spin–orbit coupling a gap in r²SCAN+rVV10 is usually too narrow, so it needn't be nearer the real one than the gap without."], "values": {"filled_shells": {"Bi 6s": {"electrons_per_atom": 1.8, "centre_eV": -10.15, "lower_mark_eV": -10.3, "upper_mark_eV": -9.3}, "Bi 6p": {"electrons_per_atom": 4.9, "centre_eV": -1.46, "lower_mark_eV": -2.9, "upper_mark_eV": -0.7}, "Sb 5s": {"electrons_per_atom": 1.8, "centre_eV": -8.57, "lower_mark_eV": -8.8, "upper_mark_eV": -7.3}, "Sb 5p": {"electrons_per_atom": 4.9, "centre_eV": -1.62, "lower_mark_eV": -3.1, "upper_mark_eV": -0.7}}, "shares_within_0.3_eV_of_the_valence_band_top_percent": {"Sb 5p": 44, "Bi 6p": 40, "Sr 4d": 13, "the rest": 3}, "shares_within_0.3_eV_of_the_conduction_band_bottom_percent": {"Sr 4d": 78, "Sb 5p": 3, "Bi 6p": 2, "Bi 6s": 1, "the rest": 16}, "shares_of_the_highest_filled_state_percent": {"Sb 5p": 46, "Bi 6p": 40, "Sr 4d": 11, "the rest": 3}, "shares_of_the_lowest_empty_state_percent": {"Sr 4d": 80, "Sb 5p": 2, "Bi 6p": 1, "Bi 6s": 1, "the rest": 17}}, "structure": {"cell": {"a": 4.822, "b": 18.128, "c": 7.845}, "sites": [["Sr", "4a", 0, 0.0262, 0], ["Sr", "4a", 0, 0.1993, 0.3149], ["Mg", "4a", 0, 0.4051, 0.1557], ["Bi", "4a", 0, 0.173, 0.7501], ["Sb", "4a", 0, 0.4371, 0.7875]], "relaxed_in": "r²SCAN+rVV10", "starting_structure": "a calculated one from the Open Quantum Materials Database"}, "ground_state": {"method": "r²SCAN+rVV10", "program": "our DFT code", "energy_above_hull_meV_per_atom": 0, "magnetic_order": "none"}, "run_times": {"this_property": ["Our DFT code, r²SCAN+rVV10 single point with density of states, 2 runs (10 atoms, 144 k-points, 1,008-point k-mesh for the density of states): 53 to 79 s each on 16 vCPUs (AMD EPYC).", "Of these, the runs added for the analysis of the shells (methods run: r²SCAN+rVV10) used 14 vCPU-minutes.", "Of these, the runs added for the analysis of the band edges (methods run: r²SCAN+rVV10) used 21 vCPU-minutes.", "A calculation may also rest on runs that weren't added for it."]}}